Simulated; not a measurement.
{"series": "Mo(cyclo[CCHCHCHCH])(CH2CHCH2)(CO)2*, on the clean faces of conductors", "what_changes": "the face", "about": "These values are gathered from the members' own records, and the series may have further members that aren't given here. A pair of members is compared in the methods that have both. The methods disagree on it if two put it in opposite orders, each by more than any stated margin, and it's otherwise too close to tell if one is within that margin. Signs are counted likewise. A percentage is null where the mean size is within the margin. Agreement between methods doesn't show that they're right.", "quantities": [{"quantity": "the energy of Mo(solid) + 10 CH4(g) + 2 H2O(g) → Mo(cyclo[CCHCHCHCH])(CH2CHCH2)(CO)2* + 17.5 H2(g), in eV", "methods_and_checks": ["Plane-wave PAW DFT. rev-vdW-DF2 made the structures and vibrations, from starts that learned potentials proposed, and r²SCAN+rVV10, optB88-vdW and RPBE are single points on those structures. optB88-vdW is close kin to rev-vdW-DF2, so their agreement shows little, and RPBE has no dispersion, so it binds large fragments too weakly. A star marks what is adsorbed. Each fragment is alone in its cell on a clean face, where a film that grows is crowded and rough. Energies are electronic, with no zero-point energy unless they say so. Against 9 binding energies of H, O and small molecules on Ru, Rh and Ir, derived from measurements, the mean absolute error was 0.33 eV (29% of the mean size) in rev-vdW-DF2, 0.49 (43%) in r²SCAN+rVV10, 0.33 (29%) in optB88-vdW and 0.29 (25%) in RPBE. In rev-vdW-DF2, all of them were too strong. RPBE's error is mostly that of NH₃ and two alkanes, which it binds too weakly or not at all. In rev-vdW-DF2, 7 differences between them of over 0.2 eV (0.61 on average) were 25% off, and 100% had the right sign. So rev-vdW-DF2 missed our pass mark (0.2 eV and 25%, with differences under 50% off and 85% right in sign). Trends between faces are barely tested. No measured case had a halogen, a precursor or a large ligand, or was on Mo or a compound. In all 26 whole reactions that were checked against tabulated enthalpies (of metal halides, carbonyls and RuO₄), all four methods put the way from the gaseous precursor to the film too far uphill, by a mean 1.6 to 1.9 eV a molecule (47% to 57% of the mean size). Their spread doesn't show this error, and how it's shared among the steps is unknown."], "members": [{"member": "Mo(110)", "note": "It has a ring that lies on the slab, and holds its Mo by only one carbon, so it's well on the way to splitting.", "rev-vdW-DF2": 7.34, "r²SCAN+rVV10": 8.44, "optB88-vdW": 7.34, "RPBE": 11.37}, {"member": "Mo(111)", "note": "In DFT 1 of its 4 starts didn't stay whole, and the lowest of those became Mo(cyclo[CCHCHCHCH])(CH2CHCH2)(CO)* + CO*, so this minimum may be a high and short-lived one, whose energy is no guide to how strongly the face binds it.", "rev-vdW-DF2": 8.08, "r²SCAN+rVV10": 9.14, "optB88-vdW": 8.03, "RPBE": 11.91}, {"member": "Mo(321)", "note": "It has a ring that lies on the slab, and holds its Mo by only one carbon, so it's well on the way to splitting.", "rev-vdW-DF2": 6.67, "r²SCAN+rVV10": 7.52, "optB88-vdW": 6.95, "RPBE": 11.17}], "agreement": {"margin": 0.05, "all methods but RPBE": {"on_each_member's_sign": {"agree": 3, "disagree": 0}, "on_each_pair's_order": {"agree": 3, "disagree": 0}}, "all methods": {"on_each_member's_sign": {"agree": 3, "disagree": 0}, "on_each_pair's_order": {"agree": 3, "disagree": 0}}, "r²SCAN+rVV10 against rev-vdW-DF2": {"on_each_member's_sign": {"agree": 3, "disagree": 0}, "on_each_pair's_order": {"agree": 3, "disagree": 0}, "mean_difference": 1.0, "mean_absolute_difference_as_percent_of_the_mean_size": 13.6, "mean_absolute_difference_in_changes_between_members_as_percent_of_their_mean_size": 17.7}, "optB88-vdW against rev-vdW-DF2": {"on_each_member's_sign": {"agree": 3, "disagree": 0}, "on_each_pair's_order": {"agree": 3, "disagree": 0}, "mean_difference": 0.0767, "mean_absolute_difference_as_percent_of_the_mean_size": 1.5, "mean_absolute_difference_in_changes_between_members_as_percent_of_their_mean_size": 23.4}, "RPBE against rev-vdW-DF2": {"on_each_member's_sign": {"agree": 3, "disagree": 0}, "on_each_pair's_order": {"agree": 3, "disagree": 0}, "mean_difference": 4.12, "mean_absolute_difference_as_percent_of_the_mean_size": 56.0, "mean_absolute_difference_in_changes_between_members_as_percent_of_their_mean_size": 47.5}}}]}